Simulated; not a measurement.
{"formula": "Na2Ca(SO4)2", "space_group": "C2/c", "property": "electronic permittivity and Born charges", "method": {"name": "HSE06 perturbation theory, with the ions held, on the structure from r²SCAN", "program": "dft", "known_error": "In our tests of HSE06 on 19 crystals without moments, the electronic permittivity was typically 2% from the measured one, and at worst 35% too low."}, "notes": ["The indices and the reflectance, at normal incidence, hold well below the gap and above the vibrations, and the polarisability is by Clausius and Mossotti's relation. A single permittivity is a mean over directions, and the single index and the reflectance follow from the mean electronic permittivity. The principal indices are listed lowest first, and the birefringence is their spread.", "Tensors have x along a and y in the plane of a and b, and a Born tensor is that of the atom at its site's listed position, with a row for each direction of the field. An element's sites are numbered in the structure's order.", "The structure's stability wasn't tested in HSE06.", "The remaining notes are on the crystal's structure and ground state.", "The gap in r²SCAN is typically 20 to 30% too narrow, by our tests."], "values": {"electronic_permittivity": 2.32, "refractive_index": 1.52, "principal_refractive_indices": [1.507, 1.531, 1.532], "birefringence": 0.025, "reflectance_below_the_gap": 0.043, "electronic_polarisability_Å3_per_formula_unit": 12.0, "electronic_permittivity_tensor": [[2.34, 0, -0.01], [0, 2.35, 0], [-0.01, 0, 2.27]], "born_charges_e": [{"site": "Na", "mean": 1.13, "tensor": [[1.06, -0.05, -0.02], [-0.07, 1.18, -0.15], [0, -0.07, 1.14]]}, {"site": "Ca", "mean": 2.5, "tensor": [[2.65, 0, 0.12], [0, 2.52, 0], [0.07, 0, 2.33]]}, {"site": "S", "mean": 3.37, "tensor": [[3.5, -0.14, -0.15], [-0.3, 3.45, 0.06], [-0.1, -0.14, 3.18]]}, {"site": "O1", "mean": -1.37, "tensor": [[-1.18, -0.3, -0.07], [-0.33, -1.87, -0.32], [-0.08, -0.25, -1.05]]}, {"site": "O2", "mean": -1.48, "tensor": [[-1.09, 0.22, -0.03], [0.24, -1.58, 0.52], [-0.05, 0.6, -1.76]]}, {"site": "O3", "mean": -1.48, "tensor": [[-2.27, 0.35, -0.22], [0.43, -1.18, 0.08], [-0.2, 0.07, -0.99]]}, {"site": "O4", "mean": -1.43, "tensor": [[-1.34, 0.31, 0.43], [0.32, -1.26, -0.25], [0.41, -0.22, -1.68]]}]}, "measured": ["Measured: refractive index 1.535 (glauberite, single crystal, at 589 nm, optically anisotropic).", "Measured: size of the birefringence 0.021 (glauberite, single crystal, at 589 nm)."], "structure": {"cell": {"a": 10.04, "b": 8.278, "c": 8.473, "beta": 111.32}, "sites": [["Na", "8f", 0.1402, 0.0526, 0.4353], ["Ca", "4e", 0, 0.5604, 0.25], ["S", "8f", 0.1852, 0.285, 0.1891], ["O", "8f", 0.1134, 0.128, 0.1331], ["O", "8f", 0.1241, 0.4139, 0.0615], ["O", "8f", 0.1597, 0.2278, 0.7748], ["O", "8f", 0.1616, 0.3354, 0.3455]], "relaxed_in": "r²SCAN", "starting_structure": "a measured one from the Crystallography Open Database"}, "ground_state": {"method": "r²SCAN", "program": "dft", "energy_above_hull_meV_per_atom": 0, "magnetic_order": "none"}, "run_times": {"this_property": ["HSE06 single point (26 atoms, 9 k-points): 19 s on 16 vCPUs (Intel Xeon).", "HSE06 DFPT permittivity and Born charges with their ground state (26 atoms, 9 k-points, further k-points of its own for the field's response): 1.7 min on 16 vCPUs (Intel Xeon).", "Together these used 32 vCPU-minutes."]}}